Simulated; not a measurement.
{"step": "cyclo[C(O)CCHCH2CCHCHCH2]* → cyclo[C(O)CCHCHCCHCHCH2]* + H*", "face": "Rh(211)", "about": "Part of a network of reactions for the thermal atomic layer deposition of Rh on itself. The slab was cut from the crystal at rev-vdW-DF2's lattice (a = 3.811 Å), and is 8.4 Å thick, with its lowest 50% of atoms held. It has (111) terraces three atoms wide, between (100) steps. In rev-vdW-DF2's tests of this slab with Cl, CO and an adatom, a finer k-mesh than the energies' moved an energy of adsorption by up to 0.02 eV (1.3%), a wider cell (where the site was the same) by 0.006 eV (0.4%), and more held layers by 0.03 eV (1.7%), where the percentages are of those energies' mean size. The clean slab has no moment in rev-vdW-DF2, but r²SCAN+rVV10 has a magnetic state that is 2 meV an atom lower, which isn't used.", "method": "Plane-wave PAW DFT in our DFT code. rev-vdW-DF2 made the structures and vibrations, from starts that learned potentials proposed, and r²SCAN+rVV10, optB88-vdW and RPBE are single points on those structures. optB88-vdW is close kin to rev-vdW-DF2, so their agreement shows little, and RPBE has no dispersion, so it binds large fragments too weakly. A star marks what is adsorbed. Each fragment is alone in its cell on a clean face, where a film that grows is crowded and rough. Energies are electronic, with no zero-point energy unless they say so. The slab is Rh72, with its lowest 36 atoms held, in a cell of 1.07 nm² by 25 Å, with a dipole correction. Its k-mesh is 2×2 shifted for structures and 3×3 for energies, which are extrapolated from a Gaussian smearing of 0.2 eV. Each energy had a search for lower electronic states. rev-vdW-DF2's also tested for a magnet, and the other methods have spin only where it found one. Wavenumbers are with the slab held still, so by the reduced mass the stretch of a bond to one of its atoms is too low, by up to about half where that atom is much the lighter. Reactants and products are each at their lowest found, and apart, from runs that aren't among those timed here. Atoms count as bonded within 1.22 times the sum of their covalent radii plus 0.1 Å, and hollows of different stacking aren't told apart.", "search": "The learned potential PET-MAD began 18 scans and 40 guesses with the bonds half made, and refined the lowest, which it also tried at 24 other places. Another learned potential climbed from 32 copies of the lowest tops. DFT tried 1 of the lowest paths, and a lower one may exist. Moves between sites and conformers are taken to be faster than the step. One calculator jumped between all these structures, which is the likely cause of any warning on its trajectory's energy.", "known_errors": ["Against 15 barriers of small molecules on Ru, Rh, Ir and NiAl, derived from measurements (three are those of functionals that match molecular beams, one of them RPBE), the mean absolute error was 0.41 eV (46% of the mean size) in rev-vdW-DF2, 0.50 (55%) in r²SCAN+rVV10, 0.35 (39%) in optB88-vdW and 0.16 (18%) in RPBE. On average rev-vdW-DF2 put the 7 from the gas 0.56 eV (77%) too low, the 5 splittings on the surface 0.29 eV (31%) too low and the 3 recombinations 0.28 eV (22%) too high. In rev-vdW-DF2, 29 differences between them of over 0.2 eV (0.87 on average) were 58% off, and 86% had the right sign. So rev-vdW-DF2 missed our pass mark (0.2 eV and 25%, with differences under 50% off and 85% right in sign). RPBE met it. Trends between faces are barely tested. No measured case had a halogen, a precursor or a large ligand, or was on Mo or a silicide.", "A random 162 steps were searched again on PET-MAD alone, about three times as hard and from another seed. In rev-vdW-DF2 its top was over 0.1 eV lower (about 14% of a typical barrier) in 24, and that much higher in 11. Only 10 of the lower ones were converged saddles that lead to the products, and those were at most 0.5 eV lower.", "As a test of the program alone, VASP made r²SCAN+rVV10 single points on the same structures for 1099 steps of smaller fragments without spin. Its barriers differed from our DFT code's by a mean 0.004 eV (0.6% of their mean size), and by at most 0.03."], "outcome": "The top is a saddle that was converged on DFT's forces, with a negative curvature along its mode. DFT relaxations from its two sides gave the structures before and after it. Those could stop at 0.05 eV/Å, so either may be a shelf and no true minimum.", "top_above_the_reactants_eV": {"rev-vdW-DF2": 0.57, "r²SCAN+rVV10": 0.6, "optB88-vdW": 0.76, "RPBE": 0.82, "range": "0.25 eV, 36% of their mean size (0.19 eV without RPBE)"}, "reaction_energy_eV": {"rev-vdW-DF2": -0.28, "r²SCAN+rVV10": -0.34, "optB88-vdW": -0.18, "RPBE": -0.13, "range": "0.21 eV, 90% of their mean size (0.16 eV without RPBE)", "signs": "agree"}, "rates": {"about": "By transition-state theory, at kT/h over the highest in free energy of the top and the two sides, with no tunnelling, diffusion or count of equivalent paths. Where two fragments meet, a constant is per site, and is to be multiplied by both coverages. The adsorbate's atoms vibrate harmonically on a rigid slab, with imaginary modes and those under 50 cm⁻¹ raised to that, which understates the entropy of what is loosely bound.", "°C": [200, 300, 400], "forward": {"rev-vdW-DF2_zero_point_change_to_the_top_eV": -0.21, "rev-vdW-DF2_prefactor_over_the_top_at_300_°C_per_s": "3.1e+12", "log10_rate_constant_per_s": {"rev-vdW-DF2": [8.6, 9.4, 9.9], "r²SCAN+rVV10": [8.3, 9.1, 9.6], "optB88-vdW": [6.6, 7.7, 8.4], "RPBE": [6.0, 7.2, 8.0], "range": [2.6, 2.2, 1.9], "range_without_RPBE": [2.0, 1.7, 1.5]}}, "backward": {"rev-vdW-DF2_zero_point_change_to_the_top_eV": -0.03, "rev-vdW-DF2_prefactor_over_the_top_at_300_°C_per_s": "1.9e+12", "log10_rate_constant_per_s": {"rev-vdW-DF2": [3.5, 5.1, 6.1], "r²SCAN+rVV10": [2.6, 4.3, 5.5], "optB88-vdW": [2.5, 4.2, 5.4], "RPBE": [2.4, 4.2, 5.4], "range": [1.1, 0.9, 0.7], "range_without_RPBE": [1.0, 0.9, 0.7]}}}, "in_rev-vdW-DF2": {"apart": {"cyclo[C(O)CCHCH2CCHCHCH2]*": "O to 2 Rh; C to 1 Rh (×4); C to 2 Rh (×2)", "H*": "H to 2 Rh", "cyclo[C(O)CCHCHCCHCHCH2]*": "O to 1 Rh; C to 1 Rh (×4); C to 2 Rh (×3)"}, "along_the_path": {"before": {"eV_against_the_top_on_the_structures_mesh": -0.36, "parting_C6–H8_Å": 1.1, "bonded": "O to 2 Rh; C to 1 Rh (×4); C to 2 Rh; C to 3 Rh"}, "top": {"eV_against_the_top_on_the_structures_mesh": 0.0, "parting_C6–H8_Å": 1.48, "bonded": "O to 2 Rh; C to 1 Rh (×5); C to 2 Rh; H to 1 Rh; C to 3 Rh"}, "after": {"eV_against_the_top_on_the_structures_mesh": -0.8, "parting_C6–H8_Å": 2.9, "bonded": "O to 2 Rh; C to 1 Rh (×5); C to 2 Rh; H to 2 Rh; C to 3 Rh"}}, "at_the_top": {"bonds_to_the_slab_Å": {"O1–Rh(s)": [2.05, 2.16], "C2–Rh(s)": [2.24], "C3–Rh(s)": [2.02, 2.03], "C4–Rh(s)": [2.13], "C6–Rh(s)": [2.28], "H8–Rh(s)": [1.71], "C9–Rh(s)": [2.05, 2.15, 2.31], "C10–Rh(s)": [2.11], "C12–Rh(s)": [2.14]}, "own_bonds_Å": {"O1–C2": 1.39, "C2–C3": 1.49, "C3–C4": 1.5, "C4–C6": 1.51, "C6–C9": 1.47, "C9–C10": 1.45, "C10–C12": 1.49, "C2–C14": 1.53, "C12–C14": 1.54}, "bader_charge_e": -0.95, "bader_charges_e": {"O1": -0.95, "C2": 0.45, "C3": -0.18, "C4": -0.06, "C6": -0.05, "C9": -0.23, "C10": -0.08, "C12": -0.07, "C14": 0.05}, "work_function_eV": {"clean": 5.15, "with_it": 4.4}, "d_band_centre_of_the_bonded_atoms_when_clean_eV": -1.75, "largest_move_of_a_slab_atom_Å": 0.23, "wavenumbers_cm-1": "925i 147 196 211 245 294 348 379 384 400 419 456 462 493 519 528 617 646 666 679 750 764 835 844 882 894 929 964 977 1001 1015 1057 1116 1142 1192 1196 1215 1251 1298 1320 1389 1592 2831 2933 2949 2961 2971 2997", "structure_Å": "O1 0.00 0.00 1.27; C2 1.05 0.83 0.89; C3 0.60 2.17 0.46; C4 0.20 3.42 1.18; H5 -0.73 3.43 1.77; C6 1.42 4.10 1.77; H7 1.43 4.31 2.85; H8 1.30 5.53 1.43; C9 2.61 3.49 1.17; C10 3.71 2.73 1.71; H11 4.26 3.09 2.59; C12 3.61 1.25 1.50; H13 4.41 0.72 2.04; C14 2.25 0.62 1.83; H15 1.94 0.98 2.84; H16 2.38 -0.47 1.91; Rh(s) -1.77 0.19 0.06; Rh(s) 0.32 -1.62 0.05; Rh(s) 1.73 0.21 -1.15; Rh(s) -0.35 1.94 -1.33; Rh(s) 2.14 2.79 -0.70; Rh(s) -0.04 4.49 -0.65; Rh(s) 2.39 5.36 0.13; Rh(s) 4.61 3.60 0.01; Rh(s) 4.20 1.04 -0.55"}}, "run_times": ["a search for a fragment's poses with the learned potential PET-MAD (88 atoms): 753 s on 16 vCPUs (AMD EPYC).", "a search for a step's saddles with the learned potential PET-MAD (88 atoms): 607 s on 16 vCPUs (Intel Xeon).", "rev-vdW-DF2 search for a saddle and its ends in our DFT code, with the learned potential PET-MAD choosing the steps (88 atoms): 509 s on 16 vCPUs (AMD EPYC).", "rev-vdW-DF2 relaxation of a slab in our DFT code (72 atoms): 34 s on 16 vCPUs (AMD EPYC).", "rev-vdW-DF2 single point on a slab in our DFT code, with a search for lower electronic states, 3 runs (72 to 88 atoms): 25 to 634 s each on 16 vCPUs (AMD EPYC).", "r²SCAN+rVV10 single point on a slab in our DFT code, with a search for lower electronic states, 2 runs (72 to 88 atoms): 122 to 263 s each on 16 vCPUs (AMD EPYC, Intel Xeon).", "optB88-vdW single point on a slab in our DFT code, with a search for lower electronic states, 2 runs (72 to 88 atoms): 38 to 85 s each on 16 vCPUs (AMD EPYC, Intel Xeon).", "RPBE single point on a slab in our DFT code, with a search for lower electronic states, 2 runs (72 to 88 atoms): 29 to 109 s each on 16 vCPUs (AMD EPYC, Intel Xeon).", "searches for saddles and their ends with a learned potential, and not DFT (88 atoms): 36 s on one shared H100.", "rev-vdW-DF2 force constants of an adsorbate by finite differences in our DFT code, 3 runs (88 atoms): 554 to 1,139 s each on 16 vCPUs (AMD EPYC, Intel Xeon)."]}